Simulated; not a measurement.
{"formula": "Cu2FeGeS4", "space_group": "I-42m", "property": "band gap and magnetic moments under pressure", "method": {"name": "r²SCAN, from cells of slightly less and more volume with the shape and atoms relaxed, at 0 K", "program": "dft", "known_error": "In our tests of r²SCAN on nine mostly stiff crystals without moments, the gap's dE/d ln V was on average 1.0 eV from the measured one and its dE/dP 7 meV per GPa, though a soft crystal's error per GPa can be many times that, and those tests say nothing of a magnet's slopes."}, "notes": ["The remaining notes are on the crystal's structure and ground state.", "r²SCAN can choose the wrong magnetic order, or give one to a crystal that really has none."], "caution": "The crystal's structure or ground state is in some doubt; see the notes after the results.", "values": {"gap_slope_with_pressure_meV_per_GPa": -16.7, "gap_slope_with_log_volume_eV": 1.38, "least_direct_gap_slope_with_log_volume_eV": 1.16, "log_moment_slope_with_log_volume": 0.16, "hydrostatic_bulk_modulus_GPa": 82.6}, "structure": {"cell": {"a": 5.313, "c": 10.437}, "sites": [["Cu", "4d", 0, 0.5, 0.25], ["Fe", "2a", 0, 0, 0], ["Ge", "2b", 0, 0, 0.5], ["S", "8i", 0.2452, 0.2452, 0.3741]], "relaxed_in": "r²SCAN", "starting_structure": "a measured one from the Crystallography Open Database"}, "ground_state": {"method": "r²SCAN", "program": "dft", "energy_above_hull_meV_per_atom": 0, "band_gap_eV": 0.78, "magnetic_order": "antiferromagnetic"}, "notes_on_the_results": {"notes": ["With 2% less and more volume (steps of 0.02 in ln V), and the shape and atoms relaxed, in the same magnetic order, the pressure changes by +1.73 and −1.58 GPa, which is a bulk modulus of 82.6 GPa. Each 1% of volume changes a by 0.31% and c by 0.38%.", "The r²SCAN gap changes by −29 meV when squeezed and by +26 meV when stretched, so dE/d ln V is 1.38 eV and dE/dP is −16.7 meV per GPa.", "The least direct gap changes by −25 meV when squeezed and by +22 meV when stretched, so its dE/d ln V is 1.16 eV and its dE/dP is −14.0 meV per GPa.", "The integral of the spin density's size, which is 0.49 μB per atom, changes by −0.34% when squeezed and by +0.32% when stretched, so d ln m/d ln V is 0.16.", "The remaining notes are on the crystal's structure and ground state.", "Without a U, the gap in r²SCAN of a compound with moments on an open d shell can be several times too narrow."]}, "run_times": {"this_property": ["r²SCAN relaxation in a fixed cell, 7 runs (16 atoms, 144 k-points, spin-polarised): from 22 s (1 step) to 43 s (4 steps) on 16 vCPUs (AMD EPYC), summing to 4.0 min.", "r²SCAN single point with band energies, 3 runs (16 atoms, 144 k-points, spin-polarised): from 28 s (bands at 42 k-points) to 33 s (bands at 52 k-points) on 16 vCPUs (AMD EPYC), summing to 92 s.", "Together these used 89 vCPU-minutes."]}}